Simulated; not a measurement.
{"formula": "MnAlTe4", "space_group": "P2/m", "property": "altermagnetism and spin splitting", "method": {"name": "r²SCAN+rVV10", "program": "dft", "known_error": "Its classing of a given order agreed with a second analysis for all 137 antiferromagnets in our tests, so it is as sure as the calculated order and structure."}, "notes": ["The values leave out spin–orbit coupling.", "The remaining notes are on the crystal's structure and ground state.", "r²SCAN+rVV10 can give a metal moments that are too large, or that the real one lacks, and can choose the wrong order."], "values": {"is_altermagnet": false, "largest_spin_moment_within_a_sphere_μB": 3.48}, "structure": {"cell": {"a": 6.638, "b": 3.8, "c": 6.837, "beta": 108.16}, "sites": [["Mn", "1a", 0, 0, 0], ["Al", "1f", 0, 0.5, 0.5], ["Te", "2m", 0.2507, 0, 0.7554], ["Te", "2n", 0.2452, 0.5, 0.238]], "relaxed_in": "r²SCAN+rVV10", "starting_structure": "a calculated one from the Alexandria database"}, "ground_state": {"method": "r²SCAN+rVV10", "program": "dft", "energy_above_hull_meV_per_atom": 82, "magnetic_order": "antiferromagnetic"}, "notes_on_the_results": {"notes": ["In the calculated order, spins are parallel out to 3.80 Å, and opposed in all of the Mn–Mn pairs at 6.64 Å and in none at 6.84 Å. The real crystal's pattern can be another.", "It isn't an altermagnet, since a translation takes one spin's atoms to the other's, which makes the two spins' bands the same at every k-point. None of the orders that were searched is one."]}}